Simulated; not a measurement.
{"formula": "CaNiRuGa2", "space_group": "I-4m2", "property": "Mössbauer parameters", "of": {"nucleus": "99Ru"}, "method": {"name": "r²SCAN", "program": "dft", "known_error": "In our tests its isomer shifts missed 11 measured ones by 0.06 mm/s on average, of a range of 1.9."}, "notes": ["The parameters are for atoms at rest. Velocities are for the γ ray of 89.4 keV. The coupling is eQVzz, for the excited level's tabulated quadrupole moment Q of +231 mb (Stone, IAEA, INDC(NDS)-0833, 2021).", "The isomer shift is against Ru metal, from the density at the nucleus by a straight line that is fitted to the measured shifts of 11 sites. Four of those are complex ions, which we calculated in salts of our own choice. We haven't compared this nucleus's calculated couplings with measured ones."], "values": {"sites": {"Ru": {"isomer_shift_mm_per_s": -0.37, "quadrupole_coupling_mm_per_s": 0.39, "Vzz_1e21_V_per_m2": 5.05, "asymmetry": 0, "Vzz_axis": "along c"}}}, "structure": {"cell": {"a": 4.165, "c": 10.066}, "sites": [["Ca", "2a", 0, 0, 0], ["Ni", "2c", 0, 0.5, 0.25], ["Ru", "2d", 0, 0.5, 0.75], ["Ga", "4e", 0, 0, 0.3683]], "relaxed_in": "r²SCAN", "starting_structure": "a calculated one from the Alexandria database"}, "ground_state": {"method": "r²SCAN", "program": "dft", "energy_above_hull_meV_per_atom": 21, "magnetic_order": "none"}, "notes_on_the_results": {"notes": ["By Löwdin's projections, Ru's d orbitals hold 7.57 electrons, and dxy + dx²−y² − (dxz + dyz)/2 − dz² is −0.11, with z along the axis of Vzz. These counts move charge from anions to cations, so they compare only between sites with like neighbours, and to about 0.03 electron. A positive imbalance makes Vzz more positive, but uneven p orbitals, which aren't counted, often outweigh it."]}, "run_times": {"this_property": ["r²SCAN single point with electric field gradients, 2 runs (5 atoms): 25 s (2,025 k-points) and 44 s (4,608 k-points) on 4 vCPUs (AMD EPYC).", "r²SCAN single point (5 atoms, 972 k-points): 18 s on 4 vCPUs (AMD EPYC).", "Together these used 5.8 vCPU-minutes."]}}